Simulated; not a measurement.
{"formula": "AlSiSe3", "space_group": "P-31m", "property": "point defect", "of": {"defect": "Sb on Se's site"}, "method": {"name": "HSE06 supercell at one k-point, with the atoms held where r²SCAN+rVV10 left them after a search in PBEsol, and corrected for its size", "program": "VASP 6.6.1, with our DFT code for the band gap and the permittivities, and pydefect 0.10.1 for the correction"}, "notes": ["Charges from +1 to −1 were calculated, in a supercell of 60 atoms whose images lie 10.9 Å apart. There, at one mean-value k-point, away from Γ, VASP relaxed ten defect structures with PBEsol, and then, with r²SCAN+rVV10, the best at each charge that the defect held. A relaxation stops, often at its first step in the second functional, once it is predicted to gain under 4 meV more in the first or 8 meV in the second, and that gain is counted. One that runs out of steps may have up to 50 meV left. The size correction (after Kumagai and Oba) uses a static permittivity of 5.2 to 13.8 by axis.", "Only the nearest neighbours are listed, so longer bonds may be left out.", "The remaining notes are on the crystal's structure and ground state.", "The gap in r²SCAN+rVV10 is typically 20 to 30% too narrow, by our tests."], "caution": "Some of these results are doubtful; see the notes after them.", "structure": {"cell": {"a": 6.278, "c": 6.681}, "sites": [["Al", "2c", "1/3", "2/3", 0], ["Si", "2e", 0, 0, 0.1672], ["Se", "6k", 0.3541, 0, 0.2447]], "relaxed_in": "r²SCAN+rVV10", "starting_structure": "a calculated one, made by putting other elements into a structure from the Materials Project or the Crystallography Open Database and relaxing it with the learned potential PET-OMat"}, "values": {"host_band_gap_eV": 2.51, "stable_charges": [1, 0, -1], "transition_levels": [{"charges": "+1/0", "above_valence_band_eV": 1.13, "below_conduction_band_eV": 1.38}, {"charges": "0/-1", "above_valence_band_eV": 1.43, "below_conduction_band_eV": 1.08}]}, "ground_state": {"method": "r²SCAN+rVV10", "program": "our DFT code", "energy_above_hull_meV_per_atom": 1, "magnetic_order": "none"}, "notes_on_the_results": {"notes": ["VASP then ran HSE06 on three of the defect's structures and on the perfect cell, with the atoms held. Those are the states that were stable in r²SCAN or might become so, and the hybrid hasn't tested any other charge. The valence-band top is the perfect cell's highest level, moved by r²SCAN's step from its k-point to the true top, and the gap of 2.5 eV is HSE06's by our DFT code.", "As the Fermi level rises through the gap, the defect's charge goes from +1 to 0, then −1. (+1/0) lies 1.13 eV above the valence-band top and 1.38 eV below the conduction-band bottom. (0/−1) lies 1.43 eV above the valence-band top and 1.08 eV below the conduction-band bottom.", "Counting from the valence-band top, the study from r²SCAN+rVV10's energies, in the same gap, has (+1/0) at 1.13 eV; (0/−1) at 1.53 eV.", "At a charge of −1, it has 1 Si at 2.47 Å and 2 Al at 2.70 Å, where Se had 1 Si at 2.28 Å and 2 Al at 2.61 Å, and lies 0.3 Å off the site. At a charge of 0, with one unpaired electron and 54% of the atoms' spin on one Sb, it has 1 Si at 2.53 Å and 2 Al at 2.79 to 3.04 Å, where Se had 1 Si at 2.28 Å and 2 Al at 2.61 Å, and lies 0.4 Å off the site. At a charge of +1, it has 1 Al at 2.68 Å, 1 Si at 2.81 Å and 3 Se at 2.82 to 3.15 Å, where Se had 1 Si at 2.28 Å and 2 Al at 2.61 Å (of which 1 Al is now 3.82 Å away), and lies 1.2 Å off the site, and one Al atom has moved 0.7 Å off its site.", "HSE06 often makes so wide a gap too narrow, by a few tenths of an eV or, in the widest, by over 2 eV, so levels may lie further from one edge or both than is given, and one just inside the true gap may be missed."], "on_the_method": {"known_error": "Only two deep acceptors' levels were checked, which were 0.06 and 0.13 eV deeper than measured."}}, "run_times": {"this_property": ["Our DFT code, r²SCAN single point, 2 runs (10 atoms): 6 s (4×4×4 k-mesh) and 8 s (192 k-points) on 4 vCPUs.", "Our DFT code, r²SCAN single point with band energies, 3 runs (10 atoms, 4×4×4 k-mesh): from 7 s (bands at 36 k-points) to 23 s (bands at 54 k-points) on 4 vCPUs, summing to 46 s.", "Our DFT code, HSE06 single point with band energies (10 atoms, 4×4×4 k-mesh, bands at 3 k-points): 48 s on 16 vCPUs (AMD EPYC).", "Our DFT code, r²SCAN single point with band energies (10 atoms, 96 k-points, bands at 4 k-points): 12 s on 4 vCPUs (Intel Xeon).", "Our DFT code, r²SCAN DFPT Γ-point phonons, permittivity and Born charges with their ground state (10 atoms, 81 k-points, 375-point k-mesh for the density and further k-points of its own for the field's response): 44 s on 16 vCPUs (AMD EPYC).", "pydefect, finite-size charge corrections, 11 runs: 2 to 3 s each on 4 vCPUs, summing to 23 s.", "Its runs, timed or not, include those on the perfect crystal, and the semilocal search for the defect's structures."]}}